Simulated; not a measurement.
{"formula": "Pd4GaAl3", "space_group": "R-3m", "property": "relaxed structure and formation energy", "method": {"name": "r²SCAN", "program": "dft", "known_error": "On alloys and other crystals with few anions or none in our tests, it missed measured formation enthalpies by 0.05 eV per atom and volumes by 1.5% on average. Its competing phases and elements may have used any of our builds. Put on one zero, their energies agreed within 0.13 meV per atom in nine of ten, but about one magnetic run in fifty ended in another state."}, "notes": ["A learned potential took the relaxation's first steps, and DFT finished it. No distortion of lower symmetry was looked for, except any that an order of spins or orbitals brings, so the crystal may be unstable against one.", "The hull is built from a list of measured and predicted phases of these elements, in the same method. Most of those were relaxed by a learned potential and then loosely by DFT, which in a few left the potential's cell as it was.", "In our tests the cohesive energies of 22 transition metals missed by 0.4 eV per atom on average, and a compound carries its elements' errors in proportion.", "The states at the Fermi level are averaged over about 0.1 eV.", "A label such as Pd1 counts that element's sites, in the structure's order.", "The formation energy is relative to fcc Pd (ferromagnetic in r²SCAN, unlike the real metal; the moments lower that metal by about 10 meV per Pd atom), α-Ga and fcc Al."], "values": {"formation_energy_eV_per_atom": -0.807, "energy_above_hull_meV_per_atom": 51, "cohesive_energy_eV_per_atom": 4.56, "band_gap_eV": 0.0, "states_at_fermi_level_per_eV_per_atom": 0.3, "unenhanced_sommerfeld_coefficient_mJ_per_K2_per_mol_of_atoms": 0.7, "density_g_per_cm3": 8.39, "volume_Å3_per_atom": 14.25, "magnetic_order": "none", "dimensions_of_bonding": 3, "is_polar": false, "nearest_neighbours_Å": {"Pd–Al": 2.62, "Pd–Ga": 2.65}, "neighbours": {"Pd1": "7 Al (1 at 2.62, 3 at 2.64 and 3 at 2.65 Å), 1 Ga at 2.66 Å and 6 Pd (3 at 3.04 and 3 at 3.05 Å)", "Pd2": "5 Al (1 at 2.63, 3 at 2.64 and 1 at 2.67 Å), 3 Ga at 2.65 Å and 6 Pd (3 at 3.05 and 3 at 3.07 Å)", "Ga": "8 Pd (6 at 2.65 and 2 at 2.66 Å) and 6 Al at 3.06 Å", "Al1": "8 Pd (2 at 2.63 and 6 at 2.64 Å) and 6 Al at 3.05 Å", "Al2": "8 Pd at 2.62 to 2.67 Å, 3 Al at 3.05 Å and 3 Ga at 3.06 Å"}, "lowest_mixture_of_other_formulas": [{"formula": "PdAl", "space_group": "P2_13", "share_of_atoms": 0.75, "formation_energy_eV_per_atom": -0.926, "structure_is_from": "the Materials Project"}, {"formula": "PdGa", "space_group": "P2_13", "share_of_atoms": 0.25, "formation_energy_eV_per_atom": -0.656, "structure_is_from": "the Materials Project"}], "energy_above_that_mixture_meV_per_atom": 51}, "structure": {"cell": {"a": 4.319, "c": 21.175}, "sites": [["Pd", "6c", 0, 0, 0.1257], ["Pd", "6c", 0, 0, 0.3758], ["Ga", "3a", 0, 0, 0], ["Al", "3b", 0, 0, 0.5], ["Al", "6c", 0, 0, 0.2495]], "relaxed_in": "r²SCAN", "before_relaxation": {"source": "a calculated one from the Alexandria database", "space_group": "R-3m", "cell": {"a": 4.349, "c": 21.446}, "sites": [["Pd", "6c", 0, 0, 0.1261], ["Pd", "6c", 0, 0, 0.3763], ["Ga", "3a", 0, 0, 0], ["Al", "3b", 0, 0, 0.5], ["Al", "6c", 0, 0, 0.2496]]}}, "notes_on_the_results": {"notes": ["Another structure of this formula, one from OQMD in space group R3, lies 49 meV per atom below the crystal. That structure has a formation energy of −0.857 eV per atom and 14.5 Å³ per atom, and is listed with 8 atoms in its primitive cell. On its own mesh of k-points, that structure's gap is zero in r²SCAN.", "No lower state came from starting with parallel spins."]}, "run_times": {"relaxation_and_ground_state": ["The learned potential PET-MAD, first guess at the structure, which DFT may not use (8 atoms): 11 s on 4 vCPUs (AMD EPYC).", "r²SCAN single point, 5 runs (8 atoms): from 6 s (256 k-points, light settings) to 20 s (864 k-points) on 4 vCPUs (Intel Xeon), summing to 64 s.", "r²SCAN relaxation, 2 runs (8 atoms): 7 s (392 k-points, 5 steps) and 15 s (864 k-points, 4 steps) on 16 vCPUs (Intel Xeon).", "r²SCAN single point with band energies (8 atoms, 500 k-points, bands at 213 k-points): 5 s on 16 vCPUs (AMD EPYC).", "Together these used 12 vCPU-minutes."]}}